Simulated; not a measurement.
{"formula": "FeIr3Zn2", "space_group": "Cmmm", "property": "altermagnetism and spin splitting", "method": {"name": "r²SCAN", "program": "dft", "known_error": "Its classing of a given order agreed with a second analysis for all 137 antiferromagnets in our tests, so it is as sure as the calculated order and structure."}, "notes": ["These values belong to the calculated collinear order, which may well not be the real one, and another order would have others.", "The values leave out spin–orbit coupling.", "The remaining notes are on the crystal's structure and ground state.", "r²SCAN puts the magnetic metals Cr, Fe and Co too low in energy beside many of their compounds, so one that has been made can seem unstable, most of all where that element is among its competing phases.", "r²SCAN can give a metal moments that are too large, or that the real one lacks, and can choose the wrong order."], "caution": "The crystal's structure or ground state is in some doubt; see the notes after the results.", "values": {"is_altermagnet": false, "largest_spin_moment_within_a_sphere_μB": 3.37}, "structure": {"cell": {"a": 4.238, "b": 12.738, "c": 5.994}, "sites": [["Fe", "4i", 0, 0.165, 0], ["Ir", "4k", 0, 0, 0.2494], ["Ir", "8n", 0, 0.3324, 0.2459], ["Zn", "2b", 0.5, 0, 0], ["Zn", "2c", 0.5, 0, 0.5], ["Zn", "4j", 0, 0.1671, 0.5]], "relaxed_in": "r²SCAN", "starting_structure": "a calculated one from the Alexandria database"}, "ground_state": {"method": "r²SCAN", "program": "dft", "energy_above_hull_meV_per_atom": 22, "magnetic_order": "antiferromagnetic", "kind_of_order_is_decided_in_this_method": false}, "notes_on_the_results": {"notes": ["In the calculated order, spins are parallel out to 3.03 Å, and opposed in all of the Fe–Fe pairs at 4.20 Å and in none at 4.24 Å. The real crystal's pattern can be another.", "It isn't an altermagnet, since a translation takes one spin's atoms to the other's, which makes the two spins' bands the same at every k-point. None of the orders that were searched is one.", "The remaining notes are on the crystal's structure and ground state.", "The magnetic order is undecided, since the lowest states are too close to rank with confidence."]}}